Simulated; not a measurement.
{"film": "amorphous In–Zn oxide (In:Zn = 2:1)", "defect": "one added H", "method": "Plane-wave PAW DFT in VASP 6.6.1, with the potentials In_d, Ga_d_GW, Zn, O and H, at 450 eV, in a periodic amorphous cell of about 72 metal atoms, made self-consistent at the one k-point (¼, ¼, ¼). Each run begins with a rough one in PBEsol, which in a charged cell gives a BRMIX warning, as it starts from neutral atoms. Every run is a single point at a structure that r²SCAN relaxed in our DFT code, in a cell that a learned potential had quenched. A defect's structure is a minimum from a search about one site. It needn't be the lowest there, nor its charge the stable one. The cell has one defect for about 100 O, and a uniform background cancels any charge. Its O are matched to the perfect film's by the least movement, which also names any vacant site, and a distance from the defect is from the nearest of that site and its H. r²SCAN and LAK are meta-GGAs, and HSE06 is a screened hybrid. A quadrupole coupling, as NMR sees it, is C_Q = eQV_zz/h, where V_zz is the largest principal value in size of the electric field gradient at the nucleus, with the atoms at rest and no spin. η is that tensor's asymmetry, from 0 to 1, and near 1 the sign of C_Q means little. Q is 2.85783 for ²H, −25.58 for ¹⁷O, 772 for ¹¹⁵In, 107 for ⁷¹Ga and 122 for ⁶⁷Zn, in mb (Pyykkö, Mol. Phys. 116, 1328, 2018), the last good to 8%. The cores are frozen, so their polarisation is left out. The atoms described are any H, any hydroxyl's O, the nearest metal to any H on metal and, where electrons are trapped, the nearby metal or pair of metals whose spheres gain most s electrons in r²SCAN. Beside an H, those must also match the metals that hold the electrons in our DFT code. If that leaves no O or no metal, the most changed one is added, which is that within 4 Å whose 1s level the defect moves most, up or down. In, Ga and Zn count as bonded to O within 2.65, 2.35 and 2.5 Å, and to H within 2.45, 2.2 and 2.25, and H to O within 1.3.", "film's_making": "The film is modelled by 8 cubic, periodic and stoichiometric cells of 168 atoms, with no surface and no hydrogen of their own. A learned potential cooled each from a melt, at 30 K/ps from 1,900 to 700 K, at no pressure. Most compositions were cooled more slowly, but those like this one then tend to crystallise. r²SCAN relaxed the cells to zero pressure, though a cube keeps a shear stress of about 1 GPa, and aged them: it put a vacancy (neutral, and +2) or a proton at each O, or a hydride beside each metal atom, relaxed, undid that and relaxed again, and kept any form that was over 0.04 eV lower with no O–O or metal–metal bond. A wider search can still find lower ones. A sputtered or ALD film isn't made so, and its structure may differ.", "known_errors": "Against PySCF's r²SCAN with all electrons in 11 small molecules, the gradients at In, Ga and Zn were on average 10 to 12% too small with the usual potentials, and 2 to 4% with semicore ones, which free the next s and p shells. With either they were about 4% too small at O, and 3% too large at H. In four cells of amorphous InGaZnO₄, semicore potentials raised In's by 10%, Ga's by 9% and Zn's by 4%. No value here is corrected for that. In five defects' cells with the usual potentials, a cutoff of 600 eV or four k-points moved an element's in r²SCAN by under 1% on average. No larger cell was tried, and no second code has repeated a film.", "lab_check": "Against seven measured couplings of Zn, Ga and O in crystalline oxides and hydroxides, r²SCAN's median miss was 20%, which misses our bar of 15%, LAK's 20% and HSE06's 18%. r²SCAN's were 20 to 26% too small at three Ga, 43% at the one Zn, and up to 17% too large at three O. With semicore potentials, which we tried afterwards, its median miss was 18%. We found none at In or H, or in a film.", "series": "Quadrupole couplings: added H atoms in amorphous In–Zn oxide (In:Zn = 2:1)", "cell": {"name": "cell 4, site 144", "atoms_with_no_defect": "In48 Zn24 O96", "side_Å": 13.02, "film's_density_g/cm³": 6.48}, "charge": "+1", "hydrogen_is": "a hydroxyl", "atoms_within_4_Å_of_the_defect_or_described_below,_by_their_numbers_in_this_cell,_xyz_in_Å": "H 168: 0.00 0.00 0.00; O 166: -0.44 0.74 -0.55; O 113: 0.76 -1.24 0.63; In 40: 1.54 -1.50 -1.35; In 6: -2.21 1.20 0.53; Zn 71: 0.36 -0.83 2.58; In 21: 1.20 2.09 -1.39; O 92: -1.70 0.08 2.24; Zn 69: -1.11 0.20 -2.63; O 107: 2.61 0.37 -1.39; In 46: -0.62 -2.89 0.72; O 144: 0.09 -1.29 -2.84; O 102: 1.83 2.69 0.55; O 80: -2.64 -2.35 0.45; O 154: -0.46 1.99 -2.93; O 91: 0.42 -3.40 -1.04; O 101: 1.31 0.70 3.43; O 150: -0.92 -2.39 2.80; O 81: -2.66 2.75 -0.95; In 35: 1.46 2.62 2.60", "nuclei": [{"nucleus": "²H of atom 168", "is": "a hydroxyl's H", "neighbours_(and_how_many_O_each_metal_has)": "nearest O at 1.018 and 1.58 Å; its O has In at 2.13 Å (5 O), Zn at 2.25 Å (4 O), In at 2.28 Å (6 O)", "C_Q_MHz": {"r²SCAN": 0.152, "LAK": 0.149, "HSE06": 0.152}, "η": {"r²SCAN": 0.11, "LAK": 0.12, "HSE06": 0.11}}, {"nucleus": "¹⁷O of atom 166", "is": "a hydroxyl's O", "neighbours_(and_how_many_O_each_metal_has)": "In at 2.13 Å (5 O), Zn at 2.25 Å (4 O), In at 2.28 Å (6 O); H at 1.018 Å", "from_the_defect_Å": 1.02, "in_the_perfect_film": "Zn at 2.04 Å (4 O), In at 2.11 Å (5 O), In at 2.18 Å (6 O)", "moved_from_there_Å": 0.29, "in_the_perfect_film_in_r²SCAN": {"C_Q_MHz": 3.8, "η": 0.79}, "C_Q_MHz": {"r²SCAN": 3.45, "LAK": 3.36, "HSE06": 3.65}, "η": {"r²SCAN": 0.8, "LAK": 0.99, "HSE06": 0.72}}, {"nucleus": "⁶⁷Zn of atom 69", "is": "the most changed metal within 4 Å", "neighbours": "O at 1.92, 1.93, 1.93 and 2.25 Å; nearest metal In at 3.23 Å", "from_the_defect_Å": 2.86, "in_the_perfect_film": "O at 1.94, 1.97, 1.98 and 2.04 Å; nearest metal In at 3.14 Å", "moved_from_there_Å": 0.06, "in_the_perfect_film_in_r²SCAN": {"C_Q_MHz": 22.7, "η": 0.55}, "C_Q_MHz": {"r²SCAN": 35.7, "LAK": 36.5, "HSE06": 36.4}, "η": {"r²SCAN": 0.32, "LAK": 0.32, "HSE06": 0.35}}], "other_atoms_within_4_Å": {"columns": "the atom (and its neighbours), its distance from the defect in Å, C_Q in MHz in the perfect film in r²SCAN, the same here in r²SCAN, LAK and HSE06, and η here in r²SCAN", "rows": ["O 113 (In2Zn, was In3Zn) 1.58 3.09 -3.32 -3.03 -3.53 0.80", "In 40 (5 O) 2.54 191 -50 -49 -52 0.22", "In 6 (5 O) 2.57 269 163 161 170 0.73", "Zn 71 (5 O) 2.73 18.1 -17.7 -18.2 -18.5 0.24", "In 21 (6 O) 2.78 -71 167 166 175 0.40", "O 92 (In3Zn, was In2Zn) 2.82 -1.31 1.68 1.55 1.87 0.32", "O 107 (In4) 2.98 3.71 3.82 3.55 3.98 0.19", "In 46 (5 O) 3.04 -139 -115 -115 -120 0.99", "O 144 (In2Zn, was In3Zn) 3.12 -2.21 2.72 2.45 2.94 0.80", "O 102 (In2Zn2) 3.30 3.42 -3.59 3.29 -3.90 0.99", "O 80 (In2Zn) 3.56 3.91 3.64 3.35 3.87 0.48", "O 154 (In2Zn2) 3.57 1.66 -1.53 -1.47 -1.53 0.73", "O 91 (In4) 3.58 2.50 2.27 2.16 2.37 0.59", "O 101 (In2Zn2) 3.74 1.87 2.00 1.87 2.12 0.44", "O 150 (In3Zn, was In3Zn2) 3.79 1.87 1.83 1.77 1.85 0.58", "O 81 (In2Zn2) 3.94 -2.03 -2.01 -1.99 -2.04 0.92", "In 35 (5 O) 3.97 163 158 154 168 0.63"]}, "run_times": ["r²SCAN ground state, with core levels and field gradients, in VASP, 2 runs (168 to 169 atoms): 342 to 707 s each on 16 vCPUs (AMD EPYC).", "LAK ground state, with core levels and field gradients, in VASP (169 atoms): 662 s on 16 vCPUs (AMD EPYC).", "HSE06 ground state, with core levels and field gradients, in VASP (169 atoms): 2,917 s on 16 vCPUs (AMD EPYC)."]}